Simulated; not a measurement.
{"formula": "ZnBeTe2", "space_group": "Pmn2_1", "property": "point defect", "of": {"defect": "Zn on Be's site"}, "method": {"name": "DD-RSH-CAM supercell at one k-point, with the atoms held where r²SCAN+rVV10 left them after a search in PBEsol, and corrected for its size", "program": "VASP 6.6.1, with our DFT code for the band gap and the permittivities, and pydefect 0.10.1 for the correction"}, "notes": ["Charges from +2 to −2 were calculated, in a supercell of 48 atoms whose images lie 9.9 Å apart. There, at one mean-value k-point, away from Γ, VASP relaxed 15 defect structures with PBEsol, and then, with r²SCAN+rVV10, the best at each charge that the defect held. A relaxation stops, often at its first step in the second functional, once it is predicted to gain under 4 meV more in the first or 8 meV in the second, and that gain is counted. One that runs out of steps may have up to 50 meV left. The size correction (after Kumagai and Oba) uses a static permittivity of 9.0 to 9.3 by axis.", "An electron that might trap itself beside it wasn't sought. Only the nearest neighbours are listed, so longer bonds may be left out.", "The remaining notes are on the crystal's structure and ground state.", "The gap in r²SCAN+rVV10 is typically 20 to 30% too narrow, by our tests.", "With spin–orbit coupling a gap in r²SCAN+rVV10 is usually too narrow, so it needn't be nearer the real one than the gap without."], "values": {"host_band_gap_eV": 2.87, "stable_charges": [0], "transition_levels": []}, "structure": {"cell": {"a": 4.121, "b": 7.19, "c": 6.796}, "sites": [["Zn", "2a", 0, 0.0901, 0], ["Be", "2a", 0, 0.4222, 0.4972], ["Te", "2a", 0, 0.1013, 0.3837], ["Te", "2a", 0, 0.4316, 0.8623]], "relaxed_in": "r²SCAN+rVV10", "starting_structure": "a calculated one from the Alexandria database"}, "ground_state": {"method": "r²SCAN+rVV10", "program": "our DFT code", "energy_above_hull_meV_per_atom": 24, "magnetic_order": "none"}, "notes_on_the_results": {"notes": ["VASP then ran DD-RSH-CAM on one of the defect's structures and on the perfect cell, with the atoms held. Those are the states that were stable in r²SCAN or might become so, and the hybrid hasn't tested any other charge. The valence-band top is the perfect cell's highest level, moved by r²SCAN's step from its k-point to the true top, and the gap of 2.9 eV is DD-RSH-CAM's by our DFT code. These values leave out spin–orbit coupling, which narrows the ground state's gap by 0.25 eV. DD-RSH-CAM's share of exact exchange falls from 100% at short range to 14% at long range, which is the inverse of the crystal's electronic permittivity, and is half way between at 0.4 Å.", "The defect is neutral at every Fermi level, with no level found in the gap. No positive state was found to be stable in the gap. No negative state was found to be stable in the gap.", "Counting from the valence-band top, the study from r²SCAN+rVV10's energies, in HSE06's gap of 2.6 eV, has no level in the gap.", "At a charge of 0, it has 4 Te at 2.60 to 2.63 Å, where Be had 4 Te at 2.43 to 2.49 Å."], "on_the_method": {"known_error": "This sort of defect wasn't checked systematically, but donors' levels deeper than 0.1 eV were 0.4 eV from measured ones on average, and anion vacancies' 0.2 eV."}}, "run_times": {"this_property": ["Our DFT code, r²SCAN DFPT permittivity and Born charges with their ground state (8 atoms, 72 k-points, further k-points of its own for the field's response): 33 s on 16 vCPUs (AMD EPYC).", "Our DFT code, RPA@r²SCAN dielectric matrix at one q-point with its ground state (8 atoms, 2 k-points, 840 empty bands, 150 eV screening cutoff): 15 s on 16 vCPUs (AMD EPYC).", "Our DFT code, DD-RSH-CAM single point (8 atoms, 54 k-points): 39 s on 16 vCPUs (AMD EPYC).", "Our DFT code, DD-RSH-CAM's screened stand-in single point with band energies (8 atoms, 54 k-points, bands at 3 k-points): 54 s on 16 vCPUs (AMD EPYC).", "Our DFT code, r²SCAN single point, 2 runs (8 atoms): 4 s (54 k-points) and 10 s (180 k-points) on 4 vCPUs (AMD EPYC).", "Our DFT code, r²SCAN single point with band energies, 4 runs (8 atoms, 54 k-points): from 6 s (bands at 7 k-points) to 14 s (bands at 78 k-points) on 4 vCPUs (AMD EPYC), summing to 34 s.", "Our DFT code, HSE06 single point with band energies (8 atoms, 54 k-points, bands at 3 k-points): 48 s on 16 vCPUs (AMD EPYC).", "Our DFT code, r²SCAN single point with band energies (8 atoms, 108 k-points, bands at 4 k-points): 16 s on 4 vCPUs (AMD EPYC).", "Our DFT code, r²SCAN DFPT Γ-point phonons, permittivity and Born charges with their ground state (8 atoms, 72 k-points, further k-points of its own for the field's response): 38 s on 16 vCPUs (AMD EPYC).", "pydefect, finite-size charge corrections, 12 runs: 2 to 3 s each on 4 vCPUs (AMD EPYC), summing to 26 s.", "Its runs, timed or not, include those on the perfect crystal, and the semilocal search for the defect's structures."]}}